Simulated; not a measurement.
{"formula": "Ga4TiO8", "space_group": "C2/m", "property": "point defect", "of": {"defect": "Ga on Ti's site"}, "method": {"name": "DD-RSH-CAM supercell at one k-point, with the atoms held where r²SCAN left them after a search in PBEsol, and corrected for its size", "program": "VASP 6.6.1, with our DFT code for the band gap and the permittivities, and pydefect 0.10.1 for the correction"}, "notes": ["Charges from +1 to −1 were calculated, in a supercell of 65 atoms whose images lie 9.5 Å apart. There, at one mean-value k-point, away from Γ, VASP relaxed nine defect structures with PBEsol, and then, with r²SCAN, the best at each charge that the defect held. A relaxation stops, often at its first step in the second functional, once it is predicted to gain under 4 meV more in the first or 8 meV in the second, and that gain is counted. One that runs out of steps may have up to 50 meV left. The size correction (after Kumagai and Oba) uses a static permittivity of 10 to 79 by axis.", "VASP then ran DD-RSH-CAM on four of the defect's structures and on the perfect cell, with the atoms held. Those are the states that were stable in r²SCAN or might become so, and the hybrid hasn't tested any other charge. The valence-band top is the perfect cell's highest level, moved by r²SCAN's step from its k-point to the true top, and the gap of 5.9 eV is DD-RSH-CAM's by our DFT code. DD-RSH-CAM's share of exact exchange falls from 100% at short range to 24% at long range, which is the inverse of the crystal's electronic permittivity, and is half way between at 0.3 Å. Where a band edge is made of d levels whose shell isn't full, DD-RSH-CAM's gap can be far too wide: by 1 to 3 eV in the monoxides from MnO to NiO (Liu et al., 2020, J. Phys.: Condens. Matter 32, 015502). In our tests it is 0.7 eV too wide in TiO₂, whose shell is empty, and in LiCoO₂, whose cobalt has no moment, it is 6.5 eV where HSE06 gives 4.2.", "This Ga has no valence electron left to give once the defect's charge is −1, so at +1 the further holes are on the host's atoms. Only the nearest neighbours are listed, so longer bonds may be left out.", "The remaining notes are on the crystal's structure and ground state.", "The gap in r²SCAN is typically 20 to 30% too narrow, by our tests."], "caution": "Some of these results are doubtful; see the notes after them.", "structure": {"cell": {"a": 12.234, "b": 3.023, "c": 9.495, "beta": 124.29}, "sites": [["Ga", "4i", 0.2402, 0, 0.6362], ["Ga", "4i", 0.4642, 0, 0.2877], ["Ti", "2a", 0, 0, 0], ["O", "4i", 0.1076, 0, 0.6891], ["O", "4i", 0.1657, 0, 0.2202], ["O", "4i", 0.3547, 0, 0.5406], ["O", "4i", 0.4428, 0, 0.0794]], "relaxed_in": "r²SCAN", "starting_structure": "a calculated one from the Materials Project"}, "values": {"host_band_gap_eV": 5.85, "stable_charges": [1, 0, -1], "transition_levels": [{"charges": "+1/0", "above_valence_band_eV": 1.55, "below_conduction_band_eV": 4.3}, {"charges": "0/-1", "above_valence_band_eV": 2.09, "below_conduction_band_eV": 3.76}]}, "ground_state": {"method": "r²SCAN", "program": "our DFT code", "energy_above_hull_meV_per_atom": 5, "magnetic_order": "none"}, "notes_on_the_results": {"notes": ["As the Fermi level rises through the gap, the defect's charge goes from +1 to 0, then −1. (+1/0) lies 1.55 eV above the valence-band top and 4.30 eV below the conduction-band bottom. (0/−1) lies 2.09 eV above the valence-band top and 3.76 eV below the conduction-band bottom.", "Counting from the valence-band top, the study from r²SCAN's energies, in HSE06's gap of 4.3 eV, has (+1/0) unsettled at 0.25 eV; (0/−1) at 1.22 eV. That puts (0/−1) 3.04 eV below HSE06's conduction-band bottom. That study's energy at a charge of 0 isn't plain r²SCAN's, whose self-interaction tends to spread a carrier. The trapped hole's energy is taken from its orbital, as calculated in the same structure without that carrier.", "At a charge of −1, it has 6 O at 1.91 to 2.03 Å, where Ti had 6 O at 1.92 to 1.98 Å. At a charge of 0, with one unpaired electron and 83% of the atoms' spin on one O, it has 6 O at 1.86 to 2.03 Å, where Ti had 6 O at 1.92 to 1.98 Å. At a charge of +1, it has 6 O at 1.82 to 2.10 Å, where Ti had 6 O at 1.92 to 1.98 Å, and lies 0.3 Å off the site, and one O atom has moved 0.8 Å off its site, and two O have formed a bond of 1.54 Å.", "At a charge of +1, DD-RSH-CAM leaves a force of 1.4 eV/Å, net of any in the perfect cell, on an atom, so that state might gain up to some tenths of an eV by relaxing. With self-interaction taken out, the study in r²SCAN traps a hole 1.22 eV from the valence-band top, at a charge of 0. Methods can differ by half an eV or more on such a carrier, even on one structure.", "In the study in r²SCAN, the last hole at a charge of +1 is bound hardly more deeply, if at all, than one that traps itself in the perfect crystal, which gains 0.85 eV with its self-interaction avoided. So it may belong or pass to the host, and that charge may not be stable."], "on_the_method": {"known_error": "This sort of defect wasn't checked systematically, but donors' levels deeper than 0.1 eV were 0.4 eV from measured ones on average, and anion vacancies' 0.2 eV."}}, "run_times": {"this_property": ["Our DFT code, r²SCAN DFPT permittivity and Born charges with their ground state (13 atoms, 81 k-points, further k-points of its own for the field's response): 17 s on 16 vCPUs (AMD EPYC).", "Our DFT code, RPA@r²SCAN dielectric matrix at one q-point with its ground state (13 atoms, 3 k-points, 1,302 empty bands, 150 eV screening cutoff): 14 s on 16 vCPUs (AMD EPYC).", "Our DFT code, DD-RSH-CAM single point (13 atoms, 81 k-points): 47 s on 16 vCPUs (AMD EPYC).", "Our DFT code, DD-RSH-CAM's screened stand-in single point with band energies (13 atoms, 81 k-points, bands at 1 k-point): 76 s on 16 vCPUs (AMD EPYC).", "Our DFT code, r²SCAN single point (13 atoms, 81 k-points): 9 s on 4 vCPUs (AMD EPYC).", "Our DFT code, HSE06 single point with band energies (13 atoms, 81 k-points, bands at 1 k-point): 51 s on 16 vCPUs (AMD EPYC).", "Our DFT code, r²SCAN single point with band energies (13 atoms, 135 k-points, bands at 4 k-points): 10 s on 4 vCPUs (AMD EPYC).", "Our DFT code, r²SCAN DFPT Γ-point phonons, permittivity and Born charges with their ground state (13 atoms, 81 k-points, further k-points of its own for the field's response): 31 s on 16 vCPUs (AMD EPYC).", "Our DFT code, r²SCAN DFPT Γ-point phonons with their ground state (13 atoms, 240 k-points): 30 s on 16 vCPUs (AMD EPYC).", "pydefect, finite-size charge corrections, 18 runs: 3 to 4 s each on 4 vCPUs (AMD EPYC), summing to 56 s.", "Its runs, timed or not, include those on the perfect crystal, and the semilocal search for the defect's structures."]}}